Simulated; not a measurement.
{"formula": "Cu6MnTaTe8", "space_group": "P-4m2", "property": "band gap", "method": {"name": "HSE06, without phonons or spin–orbit coupling", "program": "dft", "known_error": "In our tests on 44 magnetic insulators of 3d metals, HSE06 missed the measured gap, mostly an edge of absorption, by 0.7 eV on average, and was usually too wide."}, "notes": ["Spin–orbit coupling, which is left out, may narrow or close this gap.", "In our tests on 257 tellurides, it took 0.2 eV off the gap in the median, and up to 0.6.", "HSE06 can hold up moments and open a false gap in a compound that is really a metal, as many with one d electron or a mixed valence are.", "HSE06 with spin–orbit coupling isn't set up here for magnets.", "The remaining notes are on the crystal's structure and ground state.", "r²SCAN+rVV10 can give a metal moments that are too large, or that the real one lacks, and can choose the wrong order."], "caution": "The crystal's structure or ground state is in some doubt; see the notes after the results.", "structure": {"cell": {"a": 8.298, "c": 5.886}, "sites": [["Cu", "1a", 0, 0, 0], ["Cu", "1b", 0.5, 0.5, 0], ["Cu", "4i", 0.249, 0.249, 0.5], ["Mn", "1c", 0.5, 0.5, 0.5], ["Ta", "1d", 0, 0, 0.5], ["Te", "4j", 0.2613, 0, 0.2385], ["Te", "4k", 0.2448, 0.5, 0.2442]], "relaxed_in": "r²SCAN+rVV10", "starting_structure": "a calculated one, made by putting other elements into a structure from the Materials Project or the Crystallography Open Database and relaxing it with the learned potential PET-OMat"}, "values": {"band_gap_eV": 0.19, "gap_type": null, "least_direct_gap_eV": null, "band_gap_with_spin_orbit_eV": null}, "ground_state": {"method": "r²SCAN+rVV10", "program": "dft", "energy_above_hull_meV_per_atom": 29, "band_gap_eV": 0.0, "band_gap_with_spin_orbit_eV": 0.0, "magnetic_order": "antiferromagnetic"}, "notes_on_the_results": {"notes": ["Whether the gap is direct is left open, since the calculated cell, of 32 atoms, is nearly 16 copies of a smaller one, whose bands it folds together.", "The remaining notes are on the crystal's structure and ground state.", "The ground state's bands, in r²SCAN+rVV10, touch or overlap only slightly, and that functional can close a real gap.", "Spin–orbit coupling takes the ground state's density of states at the Fermi level from 0.15 to 0.20 per eV per atom."]}, "run_times": {"this_property": ["HSE06 single point with band energies, 4 runs (32 atoms, 8 k-points, spin-polarised): from 2.4 min (bands at 2 k-points) to 4.3 min (bands at 4 k-points) on 32 vCPUs (Intel Xeon), summing to 13 min.", "PBEsol+U single point, 2 runs (32 atoms, 4 k-points, spin-polarised): 34 to 43 s each on 4 vCPUs (Intel Xeon).", "PBEsol+U search for the lowest filling of the orbitals (32 atoms, 4 k-points, spin-polarised, light settings): 3.8 min on 4 vCPUs (Intel Xeon).", "Together these used 7.4 vCPU-hours."]}}